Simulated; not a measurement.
{"formula": "Am2TaVO6", "space_group": "P2_1/c", "property": "orbital make-up of the electronic states", "method": {"name": "r²SCAN+U (U = 1 eV on V), with Löwdin's projections of the states", "program": "our DFT code", "known_error": "In our tests on eleven compounds of Cr to Ni, VASP's U, which acts on other orbitals than our DFT code's, gave the d states 1 to 9 points more of the valence edge, in one made the lowest empty state another band's, and moved the d states' centre up by up to 0.4 eV and the anion's p down by up to 0.6 in the five where those were compared, while another choice of orbitals often changes a share by 10 to 60% of itself."}, "notes": ["Our DFT code projects the states on free atoms' orbitals, made orthogonal by Löwdin's method, and our own script averages over energy, so counts and shares are approximate.", "A shell's centre is the mean energy of the middle 80% of its filled states, over all its element's atoms, and its marks are the means around their 10% and 90% points. Its count includes its share of the bonds, so a formally empty shell has one too.", "What a shell has below the lowest energy that is counted, as in the 2s bands of N, O and F, is left out, so its count can be short.", "Energies are from the Fermi level, and states are counted down to −12 eV. A shell may have gaps between its marks, so its centre is a mean and needn't be a level. Weight in a distant band can pull a mark far out, and the centre too.", "The U lowers the filled states of the shell that it acts on and raises the empty ones, so these figures depend on its size.", "In reality the 5f states of Am are much changed by spin–orbit coupling and by correlation, which are left out, so their figures are only a rough guide.", "Densities of states are of both spins, and are converged to about 5%, except beside narrow peaks and in dips. Those at the Fermi level are averaged over about 0.1 eV, so beside a steep edge they take in its tail.", "The rest of the states lies in shells that aren't named, such as most elements' outer s, or in no orbital, as between the atoms. Most metals' empty p shells aren't projected on, so their neighbours' counts and shares take in part of that weight.", "The d shell of Am is wide enough to take in part of the neighbours' states, so its weight in the filled states and at the Fermi level can be too high.", "These states are calculated without spin–orbit coupling, which would split Ta 5d.", "The remaining notes are on the crystal's structure and ground state.", "Nearly all the compounds of Am from which the hull is built are copies of like elements' compounds, so a missing competing phase is likelier than usual.", "A partly filled 5f shell has several states in r²SCAN, and a calculation can end in one that is up to 0.1 eV per atom above the lowest, with another gap and another ranking of the magnetic orders. An order of the 5f electrons can distort a crystal far more here than it really does: in our tests it strained a cubic one by 3.5%. In our tests against measurement, r²SCAN bound trivalent americium too weakly, by about 0.8 eV for each Am atom, and tetravalent by 0.4. So it can make americium divalent where it really isn't.", "The ground state's moments on americium are the spins alone, without the orbital moments that spin–orbit coupling brings. In trivalent americium, the usual kind, the orbital moment cancels the spin, so americium may really have no moment.", "r²SCAN puts the filled 5f levels of americium too high and the empty ones too low, which can close a gap, and then makes its magnetic order unreliable.", "r²SCAN+U can choose the wrong magnetic order, or give one to a crystal that really has none."], "caution": "The crystal's structure or ground state is in some doubt; see the notes after the results.", "structure": {"cell": {"a": 5.578, "b": 5.714, "c": 9.699, "beta": 124.8}, "sites": [["Am", "4e", 0.2601, 0.0476, 0.7513], ["Ta", "2a", 0, 0, 0], ["V", "2d", 0.5, 0, 0.5], ["O", "4e", 0.1586, 0.0244, 0.2427], ["O", "4e", 0.2384, 0.7125, 0.0451], ["O", "4e", 0.3307, 0.1951, 0.0402]], "relaxed_in": "r²SCAN+U (U = 1 eV on V)", "starting_structure": "a guess, made by putting other elements into another crystal's structure, with its cell estimated from like compounds, by learned potentials and a fit to DFT's volumes"}, "values": {"filled_shells": {"Am 6d": {"electrons_per_atom": 1.0, "centre_eV": -5.69, "lower_mark_eV": -7.3, "upper_mark_eV": -3.0}, "Am 5f": {"electrons_per_atom": 6.6, "centre_eV": -0.66, "lower_mark_eV": -1.7, "upper_mark_eV": -0.3}, "Ta 5d": {"electrons_per_atom": 2.4, "centre_eV": -6.59, "lower_mark_eV": -7.4, "upper_mark_eV": -3.3}, "V 3d": {"electrons_per_atom": 3.4, "centre_eV": -1.4, "lower_mark_eV": -6.0, "upper_mark_eV": -0.2}, "O 2p": {"electrons_per_atom": 4.9, "centre_eV": -5.28, "lower_mark_eV": -7.1, "upper_mark_eV": -3.9}}, "states_at_the_fermi_level_per_eV_per_atom": 0.76, "mean_states_per_eV_per_atom_in_ranges_from_the_fermi_level": {"−1.5 to 0 eV": 1.07, "−0.3 to 0 eV": 0.74, "0 to 0.3 eV": 0.33, "0 to 1.5 eV": 0.071}, "shares_at_the_fermi_level_percent": {"Am 5f": 90, "O 2p": 6, "Am 6d": 1, "Ta 5d": 1, "V 3d": 1, "the rest": 2}, "states_at_the_fermi_level_per_eV_per_atom_of_its_element": {"Am 6d": 0.043, "Am 5f": 3.41, "Ta 5d": 0.064, "V 3d": 0.047, "O 2p": 0.073}}, "ground_state": {"method": "r²SCAN+U", "program": "our DFT code", "energy_above_hull_meV_per_atom": 0, "magnetic_order": "ferrimagnetic"}, "notes_on_the_results": {"notes": ["Within 1.5 eV of the Fermi level the density of states, per eV and atom and averaged over about 0.1 eV, is highest (2.40) at −0.50 eV. It stays above half of that from −0.93 to −0.28 eV. Unaveraged, it is under 0.002, as in a gap or a very light band, from about +0.17 to +1.27 eV.", "The remaining notes are on the crystal's structure and ground state.", "The crystal's relaxation began in space group I4/m with 10 atoms in the primitive cell, and didn't keep that symmetry.", "The lowest calculated mixture of competing phases rests on the fitted energy of V, with which that metal's compounds are usually off by 0.1 eV for each of its atoms, and seldom by over 0.3. Alloys and other metal-rich compounds of V are left out in r²SCAN+U, and one of them might lower the mixture.", "Against the structure on which the magnetic orders were first compared, the lowest one's relaxation strains the crystal by up to 1.6% and shifts atoms by up to 0.52 Å.", "The electrons with a U may settle in several states, and this is the lowest that a search found in this cell.", "The crystal comes out as a metal with its U, which suits insulators: a U favours moments, and an order of charges or orbitals that would open a gap can be missed."]}, "run_times": {"this_property": ["Our DFT code, r²SCAN+U single point with density of states (20 atoms, 210 k-points, 1,296-point k-mesh for the density of states, spin-polarised): 4.9 min on 16 vCPUs (Intel Xeon)."]}}